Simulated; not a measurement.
{"formula": "Dy2CuB8O16", "space_group": "P2_1/c", "property": "band gap and magnetic moments under pressure", "method": {"name": "r²SCAN, from cells of slightly less and more volume with the shape and atoms relaxed, at 0 K", "program": "our DFT code", "known_error": "In our tests of r²SCAN on nine mostly stiff crystals without moments, the gap's dE/d ln V was on average 1.0 eV from the measured one and its dE/dP 7 meV per GPa, though a soft crystal's error per GPa can be many times that, and those tests say nothing of a magnet's slopes; none of those tests used our PAW files with 4f in the core."}, "notes": ["With 4f held in the core, the band edges are those of the other electrons, and the real crystal may have a 4f level between them.", "The remaining notes are on the crystal's structure and ground state.", "Dy is calculated as trivalent, with its 4f electrons held in the core, so their moment and levels are left out. Its PAW file is pslibrary's, regenerated with an added f projector that was set by agreement with VASP.", "r²SCAN can choose the wrong magnetic order, or give one to a crystal that really has none."], "caution": "Some of these results are doubtful; see the notes after them.", "structure": {"cell": {"a": 10.203, "b": 8.424, "c": 6.149, "beta": 90.28}, "sites": [["Dy", "4e", 0.3179, 0.0057, 0.0042], ["Cu", "2a", 0, 0, 0], ["B", "4e", 0.1187, 0.1915, 0.3835], ["B", "4e", 0.126, 0.6938, 0.1208], ["B", "4e", 0.3061, 0.0031, 0.505], ["B", "4e", 0.5, 0.6825, 0.8855], ["O", "4e", 0.0039, 0.6252, 0.1494], ["O", "4e", 0.1366, 0.156, 0.9383], ["O", "4e", 0.1416, 0.6537, 0.5652], ["O", "4e", 0.2254, 0.0922, 0.3508], ["O", "4e", 0.2339, 0.5962, 0.157], ["O", "4e", 0.3794, 0.1098, 0.6526], ["O", "4e", 0.3894, 0.5887, 0.8563], ["O", "4e", 0.4938, 0.6628, 0.4365]], "relaxed_in": "r²SCAN", "starting_structure": "a measured one from the Crystallography Open Database"}, "values": {"gap_slope_with_pressure_meV_per_GPa": -7.6, "gap_slope_with_log_volume_eV": 0.88, "least_direct_gap_slope_with_log_volume_eV": 0.84, "log_moment_slope_with_log_volume": null, "hydrostatic_bulk_modulus_GPa": 115}, "ground_state": {"method": "r²SCAN", "program": "our DFT code", "energy_above_hull_meV_per_atom": 23, "band_gap_eV": 1.82, "magnetic_order_without_4f_moments": "ferromagnetic", "kind_of_order_is_decided_in_this_method": false}, "notes_on_the_results": {"notes": ["With 2% less and more volume (steps of 0.02 in ln V), and the shape and atoms relaxed, in the same magnetic order, the pressure changes by +2.26 and −2.36 GPa, which is a bulk modulus of 115 GPa. Each 1% of volume changes a by 0.14%, b by 0.31% and c by 0.55%, and the angles too.", "The r²SCAN gap changes by −21 meV when squeezed and by +14 meV when stretched, so dE/d ln V is 0.88 eV and dE/dP is −7.6 meV per GPa.", "The least direct gap changes by −20 meV when squeezed and by +14 meV when stretched, so its dE/d ln V is 0.84 eV and its dE/dP is −7.3 meV per GPa.", "The moments are too weak for a slope, at 0.042 μB per atom. From the squeezed cell to the stretched one, the integral of the spin density's size is 0.042, 0.042 and 0.042 μB per atom.", "Its elastic constants didn't settle whether the structure is mechanically stable, and these results are for it with its symmetry kept.", "A slope of under 1 eV in the volume is within the method's error, so even its sign is unsure.", "The remaining notes are on the crystal's structure and ground state.", "The magnetic order is undecided, since the lowest states are too close to rank with confidence.", "The gap depends on the order: in r²SCAN and on the same k-points, another state, with opposed spins and no net moment, has a gap that is 0.08 eV wider.", "Without a U, the gap in r²SCAN of a compound with moments on an open d shell can be several times too narrow."]}, "run_times": {"this_property": ["Our DFT code, r²SCAN relaxation in a fixed cell, 9 runs (54 atoms, 72 k-points, spin-polarised): from 79 s (1 step) to 5.5 min (6 steps) on 16 vCPUs (Intel Xeon), summing to 26 min.", "Our DFT code, r²SCAN single point with band energies, 3 runs (54 atoms, 72 k-points, bands at 29 k-points, spin-polarised): 54 to 89 s each on 16 vCPUs (Intel Xeon), summing to 3.8 min.", "Together these used 7.9 vCPU-hours."]}}